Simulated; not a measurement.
{"formula": "ScZr4Zn", "space_group": "P4/mmm", "property": "magnetic ground state among collinear orders", "method": {"name": "r²SCAN", "program": "dft", "known_error": "On metals with no moment on V to Ni or in an f shell in our tests, it told rightly whether a magnet has a net moment or is an antiferromagnet in 4 of 7, gave moments to 7 of 18 that have no magnetic order, and made weak magnets' moments several times too large. Its competing phases and elements may have used any of our builds. Put on one zero, their energies agreed within 0.13 meV per atom in nine of ten, but about one magnetic run in fifty ended in another state."}, "notes": ["The moments are spins alone, and a site's is that within a sphere whose radius is about 0.4 of its atom's shortest bond.", "A label such as Zr2 counts that element's sites, in the structure's order."], "caution": "Some of these results are doubtful; see the notes after them.", "structure": {"cell": {"a": 3.248, "c": 12.559}, "sites": [["Sc", "1a", 0, 0, 0], ["Zr", "2g", 0, 0, 0.3586], ["Zr", "2h", 0.5, 0.5, 0.1852], ["Zn", "1d", 0.5, 0.5, 0.5]], "relaxed_in": "r²SCAN", "starting_structure": "a calculated one from the Alexandria database"}, "values": {"magnetic_order": "antiferromagnetic", "kind_of_order_is_decided_in_this_method": false, "net_moment_μB_per_formula_unit": 0.0, "site_moments_μB": {"Zr2": [0.17, -0.17]}, "list_of_orders": [{"order": "the ground state's order (spins opposed in all of the Zr2–Zr2 pairs at 4.68 Å and all at 7.93 Å)", "energy_meV_per_magnetic_atom": -0.6}, {"order": "parallel spins (0.2 μB on Sc)", "energy_meV_per_magnetic_atom": 0}, {"order": "spins opposed in none of the Zr2–Zr2 pairs at 4.68 Å and all at 7.93 Å (0.2 μB on Sc)", "energy_meV_per_magnetic_atom": 0.0}, {"order": "no moments", "energy_meV_per_magnetic_atom": 5.7}]}, "ground_state": {"method": "r²SCAN", "program": "dft", "energy_above_hull_meV_per_atom": 72}, "notes_on_the_results": {"notes": ["By their coarse meshes of k-points, the list's energies can be several meV off.", "The magnetic order is undecided, since the lowest states are too close to rank with confidence. One of them has a net moment of 0.7 μB per formula unit, and the values are for another. Spins are parallel out to 4.59 Å, and opposed in all of the Zr2–Zr2 pairs at 4.65 Å and in all at 5.67 Å. The spins form alternating (001) layers, 4.7 to 7.9 Å apart. DFT often gives a metal weak moments that the real one lacks, so this one's may not be real.", "This is the lowest state found from 14 collinear starts. The list's distances and energies, per magnetic atom, are from rougher runs with fewer k-points, on the structure relaxed from parallel spins. With the two compared states relaxed and with the full k-points, this state lies 1.7 meV per magnetic atom below parallel spins. The atoms that count as magnetic here are half of the Zr."]}}